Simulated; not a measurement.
{"formula": "CaCu3Mn4O12", "space_group": "Im-3", "property": "lattice thermal conductivity", "of": {"temperature_K": 300}, "method": {"name": "the phonons' Boltzmann equation with three-phonon, four-phonon and isotope scattering but none by electrons or spins, and wave-like tunnelling between branches, on forces from r²SCAN+U", "program": "The DFT code, phono3py 4.13 and FourPhonon 1.3, with our own scripts for the force constants and the isotopes' scattering", "known_error": "In our test of r²SCAN near 300 K on 44 crystals that are bonded in three dimensions, it lay typically 13% above single crystals' measured values and 50% above polycrystals', and one in ten was off by a factor of 2. None of those was a metal or a magnet, or held hydrogen. Our tests used an earlier version of our scripts."}, "notes": ["The conductivity is a mean over directions, for the perfect lattice as it is at 0 K, whether or not that survives to this temperature.", "The force constants were fitted to the forces in 50 randomly displaced supercells, without the long-range forces of Born charges, which need a gap.", "The forces are those of the ferrimagnetic state that was calculated, at 0 K. Heat that the spins carry is left out, and so is their scattering of phonons. That scattering would lower the lattice's part, above all where the spins are disordered.", "The strongest bonds set the cubic forces' share, which says little of a loosely held atom.", "The carriers' medians are weighted by the heat that each mode carries, and that of the free path needn't be the product of the other two. These medians follow whichever modes still carry the heat, so more scattering can raise them.", "Branches are counted from the lowest at each wavevector.", "The phonons' mesh has 343 wavevectors, and a listed mode's share of the heat is that of all its equivalent wavevectors together. The modes nearest Γ also stand for the longer waves that the mesh misses, so their shares, and those of the lowest frequencies, depend on the mesh.", "Tunnelling between branches is in the conductivity, and is left out of the shares of the heat and of the medians.", "The crystal is taken as perfectly ordered, and any mixing of its elements on one kind of site, as in a solid solution, would usually lower the conductivity, and greatly if their masses differ widely.", "The heat capacity and the diffusivity too are the vibrations' alone.", "The supercells' electrons are smeared by 0.2 eV, which weakens any anomaly that comes from the Fermi surface.", "Wavevectors q are in the reciprocal axes of the conventional cell.", "The remaining notes are on the crystal's structure and ground state.", "r²SCAN binds monovalent Cu in oxides too weakly against divalent Cu and the metal, by about 0.1 eV for each Cu atom in our test against measurement. So it makes Cu₂O unstable against CuO and Cu, though the real one is stable.", "r²SCAN+U can choose the wrong magnetic order, or give one to a crystal that really has none."], "caution": "Some of these results are doubtful; see the notes after them.", "structure": {"cell": {"a": 7.2}, "sites": [["Ca", "2a", 0, 0, 0], ["Cu", "6b", 0, 0.5, 0.5], ["Mn", "8c", 0.25, 0.25, 0.25], ["O", "24g", 0, 0.1813, 0.302]], "relaxed_in": "r²SCAN+U (U = 1.7 eV on Mn)", "starting_structure": "a calculated one from the Materials Project"}, "values": {"conductivity_W_per_m_K": 17, "isotopically_pure_conductivity_W_per_m_K": 18, "conductivity_in_100_nm_grains_W_per_m_K": 9.5, "frequency_below_which_heat_is_carried_in_100_nm_grains_cm-1": {"50%": 122, "90%": 301}, "percent_of_heat_by_the_lowest_three_branches_in_100_nm_grains": 68, "lattice_thermal_diffusivity_mm2_per_s": 5.3, "isochoric_heat_capacity_MJ_per_m3_K": 3.32, "heat_carriers": {"median_free_path_nm": 79, "median_speed_km_per_s": 4.4, "median_lifetime_ps": 17, "percent_of_heat_capacity_that_carries_half_the_heat": 0.69}, "frequency_below_which_heat_is_carried_cm-1": {"50%": 81, "90%": 237}, "percent_of_heat_by_frequency_cm-1": {"0 to 50": 18, "50 to 100": 38, "100 to 150": 25, "150 to 200": 6, "200 to 250": 3, "250 to 300": 3, "300 to 350": 3, "over 350": 3}, "percent_of_heat_by_branch": {"1": 30, "2": 26, "3": 26, "4": 1, "5": 1, "6": 2, "7 to 60": 15}, "modes_that_carry_the_most_heat": [{"branch": 3, "at": "q = (1/7, 1/7, 0)", "equivalent_wavevectors": 12, "frequency_cm-1": 76, "speed_km_per_s": 7.9, "lifetime_ps": 33, "percent_of_heat": 16.5}, {"branch": 1, "at": "q = (1/7, 1/7, 0)", "equivalent_wavevectors": 12, "frequency_cm-1": 42, "speed_km_per_s": 4.5, "lifetime_ps": 69, "percent_of_heat": 11.3}, {"branch": 2, "at": "q = (1/7, 1/7, 0)", "equivalent_wavevectors": 12, "frequency_cm-1": 47, "speed_km_per_s": 4.8, "lifetime_ps": 37, "percent_of_heat": 7.1}, {"branch": 3, "at": "q = (2/7, 1/7, 1/7)", "equivalent_wavevectors": 24, "frequency_cm-1": 126, "speed_km_per_s": 6.5, "lifetime_ps": 12, "percent_of_heat": 6.2}, {"branch": 1, "at": "q = (2/7, 1/7, 1/7)", "equivalent_wavevectors": 24, "frequency_cm-1": 74, "speed_km_per_s": 4.4, "lifetime_ps": 20, "percent_of_heat": 4.8}, {"branch": 2, "at": "q = (2/7, 1/7, 1/7)", "equivalent_wavevectors": 24, "frequency_cm-1": 76, "speed_km_per_s": 4.4, "lifetime_ps": 18, "percent_of_heat": 4.2}, {"branch": 1, "at": "q = (2/7, 2/7, 0)", "equivalent_wavevectors": 12, "frequency_cm-1": 83, "speed_km_per_s": 4.3, "lifetime_ps": 22, "percent_of_heat": 2.4}, {"branch": 1, "at": "q = (2/7, 0, 0)", "equivalent_wavevectors": 6, "frequency_cm-1": 58, "speed_km_per_s": 4.3, "lifetime_ps": 36, "percent_of_heat": 2.3}], "heat_capacity_weighted_anharmonic_linewidth_percent_of_frequency": 1.0, "cubic_forces_at_classical_thermal_displacements_percent_of_harmonic": 15, "four_phonon_percent_of_heat_carrying_phonons_scattering": 5, "tunnelling_percent_of_conductivity": 4}, "ground_state": {"method": "r²SCAN+U", "program": "dft", "energy_above_hull_meV_per_atom": 1, "magnetic_order": "ferrimagnetic"}, "notes_on_the_results": {"notes": ["The isotopes' scattering is by Tamura's formula, with each atom's density of modes from our own sum over 16,666 wavevectors, in place of phono3py's widths. The Boltzmann equation's time includes two further solutions that were made as checks.", "In r²SCAN+U the crystal has no gap, or one of under 0.1 eV. Heat that electrons carry, which is most of a good metal's, is left out, and so is their scattering of phonons. In our test, InAs, InSb and black phosphorus, whose calculated gaps are under 0.1 eV, came within 13% of their measured conductivities. Cu, TiC and θ-TaN came within 15% of the lattice's part in published calculations that have that scattering, but W was 4 times as high. Al was about 2 to 3.5 times as high as published even without it. TiN, HfN, TaC and NbC, which were checked for their high values, were 4 to 9 times as high as published lattice parts.", "The conductivity may not be converged, since the mesh of phonons has only 343 wavevectors.", "The conductivity would be 5% higher without four-phonon scattering, and unchanged in the relaxation-time approximation.", "Our own correction for the longest sound waves, which phono3py's mesh samples poorly, gives 18% of the conductivity.", "The grains' walls are taken to scatter every phonon. The conductivity in grains includes 0.70 W/(m K) of tunnelling, which was calculated again with the walls' scattering added to the modes' widths.", "Tunnelling isn't calculated again for the mean values without four-phonon scattering and with one isotope of each element, but is held at 0.70 W/(m K).", "By the fitted force constants, the lowest optical mode at Γ is 147 cm⁻¹, with 86% of its kinetic energy on Cu; and the lowest mode of the waves that double the cell, at N, is 130 cm⁻¹, moving the atoms mostly across the wavevector, with 51% of its kinetic energy on Cu, 20% on Mn, 15% on O and 14% on Ca. A mode can be low because its atoms are heavy, so these shares needn't show which atom is held most loosely.", "A separate calculation of its harmonic spectrum, by frozen waves, found no imaginary mode at its own wavevectors.", "The remaining notes are on the crystal's structure and ground state.", "The crystal's relaxation began in space group C2/m with 20 atoms in the primitive cell, and ended within 0.03 Å of the higher symmetry of space group Im-3.", "The crystal has moments on Cu, which has no U, and in our tests on such compounds so narrow a gap in r²SCAN+U was typically a seventh of HSE06's."]}, "run_times": {"this_property": ["Drawing of randomly displaced supercells: 1 s on 4 vCPUs (AMD EPYC).", "r²SCAN+U single point, 54 runs (spin-polarised): from 42 s (60 atoms, 36 k-points) to 15 min (100 atoms, 72 k-points) on 16 vCPUs, summing to 3.0 h.", "phono3py and FourPhonon, phonon Boltzmann transport with three-phonon scattering and randomly sampled four-phonon processes, after a fit of force constants to given forces (20 atoms, 343 three-phonon q-points): 2.4 min on 16 vCPUs (AMD EPYC).", "Together these used 49 vCPU-hours."]}}